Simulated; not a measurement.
{"formula": "Ba4Mn3HfO12", "space_group": "R-3m", "property": "magnetic ordering temperature, exchange couplings and magnons", "method": {"name": "r²SCAN linear response, with a classical Monte Carlo", "program": "The DFT code and UppASD 6.0.2"}, "notes": ["These values belong to the calculated collinear order, which may well not be the real one, and another order would have others.", "The spins are turned slightly, with all the electrons free to relax, and the energy is mapped on E = −Σ J e·e over pairs of unit vectors, so a positive J favours parallel spins.", "The response leaves out the U with which the crystal was relaxed.", "The model leaves out anisotropy, which can hold a collinear order against a small gain.", "The Curie–Weiss temperature is much rougher than an ordering temperature, and can have the wrong sign where couplings compete.", "A coupling's neighbours are the number of such pairs that an atom of its first site has, on average.", "With the same couplings, quantum spins S would have mean-field and Curie–Weiss temperatures (S + 1)/S times as large as these classical ones.", "An element's sites are numbered as they come in the structure.", "The values leave out spin–orbit coupling.", "The remaining notes are on the crystal's structure and ground state.", "In our tests on oxides, the gap in r²SCAN with a U missed measured ones by 0.5 eV on average, and was about as often too wide as too narrow.", "r²SCAN+U can choose the wrong magnetic order, or give one to a crystal that really has none."], "caution": "Some of these results are doubtful; see the notes after them.", "structure": {"cell": {"a": 5.732, "c": 28.128}, "sites": [["Ba", "6c", 0, 0, 0.2145], ["Ba", "6c", 0, 0, 0.3708], ["Mn", "3a", 0, 0, 0], ["Mn", "6c", 0, 0, 0.0889], ["Hf", "3b", 0, 0, 0.5], ["O", "18h", 0.1466, 0.8534, 0.9568], ["O", "18h", 0.1614, 0.8386, 0.1247]], "relaxed_in": "r²SCAN+U (U = 1.7 eV on Mn)", "starting_structure": "a guess, made by putting other elements into another crystal's structure, and relaxing or resizing it with learned potentials"}, "values": {"neel_temperature_K": null, "mean_field_temperature_K": 172, "curie_weiss_temperature_K": -199, "model_keeps_the_order": false, "magnon_bandwidth_meV": null, "mean_spins_with_what_they_induce_μB": {"Mn1": 2.92, "Mn2": 2.94}, "chief_couplings": [{"pair": "Mn1–Mn2", "distance_Å": 2.5, "neighbours": 2, "spins": "opposed", "J_meV": -28.7}, {"pair": "Mn2–Mn2", "distance_Å": 5.48, "neighbours": 3, "spins": "opposed", "J_meV": -4.1}, {"pair": "Mn2–Mn2", "distance_Å": 5.73, "neighbours": 6, "spins": "parallel", "J_meV": -1.0}]}, "ground_state": {"method": "r²SCAN+U", "program": "dft", "energy_above_hull_meV_per_atom": 0, "magnetic_order": "antiferromagnetic"}, "notes_on_the_results": {"notes": ["In this calculation it is an insulator.", "All of one atom's couplings add up to: Mn1 +55.6, Mn2 +36.7 meV. In such a sum each counts as positive where it favours this order. The model fades them out between 7 and 14 Å, and each sum is of the faded ones, though the chief couplings are given whole. In the model, parallel spins lie 47 meV per spin above this order, with the structure held.", "Cooled in UppASD, the model ends in a spiral or canted state, 0.21 meV per spin below this order. That gain is 1.0% of the cooled state's energy. In that state the Mn2–Mn2 pairs at 5.48 Å that are opposed in this order have a mean cosine of −0.72, and the Mn2–Mn2 pairs at 5.73 Å that are parallel in this order have a mean cosine of +0.29.", "In a classical Monte Carlo (UppASD) the cooled state orders at 17 K, against 172 K in mean field. Since that state isn't the collinear order that was calculated, only the mean-field figure, which is nearly the same for both, is given as a value. Many other orders have almost the same energy, and the order in which the simulated sample began may only be frozen in, so the Monte Carlo's figure is an upper bound.", "The response is on a k-mesh of 49 points, with a smearing of 0.05 eV.", "For Cr, Mn, Fe and Ni, r²SCAN's couplings are usually too strong (judging by Alaei et al., arXiv:2504.15764). Classical spins order too low, which partly hides that in the temperature."]}, "run_times": {"this_property": ["r²SCAN single point (40 atoms, 49 k-points, spin-polarised, light settings): 22 s on 16 vCPUs (AMD EPYC).", "r²SCAN single point with exchange couplings (40 atoms, 49 k-points, spin-polarised): 6.7 min on 16 vCPUs (Intel Xeon).", "UppASD, classical Heisenberg Monte Carlo temperature scan with the model's ground state (6 spins and 378 couplings per cell, supercells of some thousands of spins): 4.6 min on 2 vCPUs (AMD EPYC).", "Together these used 2.0 vCPU-hours."]}}